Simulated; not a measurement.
{"formula": "Sn(BF4)2", "space_group": "C2/m", "property": "large polarons", "method": {"name": "r²SCAN+rVV10, by Fröhlich's model and Feynman's solution of it, from the band masses, the Born charges and the vibrations at Γ, with the response to a field in r²SCAN", "program": "dft", "known_error": "In our tests on six simple semiconductors and halides, the electrons' coupling lay within 20% of the value that follows from measurements in five (listed by Devreese, arXiv:cond-mat/0004497) and was half of it in CuCl (whose measured phonon we took from memory), and holes, edges of d or f bands and compounds of Pb, Bi or Po weren't tested."}, "notes": ["The values leave out spin–orbit coupling.", "The remaining notes are on the crystal's structure and ground state.", "The gap of a halide in r²SCAN+rVV10 is typically 25 to 35% too narrow, by our tests."], "caution": "Some of these results are doubtful; see the notes after them.", "values": {"electron_frohlich_coupling": null, "electron_polaron_binding_meV": null, "electron_polaron_mass_m_e": null, "hole_frohlich_coupling": null, "hole_polaron_binding_meV": null, "hole_polaron_mass_m_e": null, "mean_longitudinal_polar_phonon_meV": null}, "structure": {"cell": {"a": 9.381, "b": 4.92, "c": 6.024, "beta": 113.25}, "sites": [["Sn", "2a", 0, 0, 0], ["B", "4i", 0.2057, 0, 0.6922], ["F", "4i", 0.1634, 0, 0.4424], ["F", "4i", 0.3686, 0, 0.8103], ["F", "8j", 0.1459, 0.2293, 0.7634]], "relaxed_in": "r²SCAN+rVV10", "starting_structure": "a calculated one from the Alexandria database"}, "ground_state": {"method": "r²SCAN+rVV10", "program": "dft", "energy_above_hull_meV_per_atom": 0, "magnetic_order": "none"}, "notes_on_the_results": {"notes": ["A vibration at Γ is imaginary, at 77i cm⁻¹, so the crystal would distort. That vibration's kinetic energy is 53% Sn and 41% F. The model can't be solved with that vibration. ε∞, which doesn't depend on the vibrations, is 2.41."]}, "run_times": {"this_property": ["r²SCAN+rVV10 finite-difference Γ-point phonons with their ground state (11 atoms, 72 k-points): 25 s on 16 vCPUs (AMD EPYC).", "r²SCAN DFPT permittivity and Born charges with their ground state (11 atoms, 72 k-points, further k-points of its own for the field's response): 7 s on 16 vCPUs (AMD EPYC).", "r²SCAN+rVV10 single point with band energies, 2 runs (11 atoms, 72 k-points): 5 s (bands at 105 k-points) and 8 s (bands at 393 k-points) on 16 vCPUs.", "r²SCAN+rVV10 single point with band energies (11 atoms, 72 k-points, bands at 1 k-point): 11 s on 4 vCPUs (Intel Xeon).", "Together these used 13 vCPU-minutes."]}}